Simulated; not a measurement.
{"formula": "ScCu2Sn2", "space_group": "I4/mmm", "property": "Mössbauer parameters", "of": {"nucleus": "119Sn"}, "method": {"name": "r²SCAN", "program": "dft", "known_error": "In our tests its isomer shifts missed 27 measured ones by 0.12 mm/s on average, and its splittings were typically a quarter off, and too large for tin(II)."}, "notes": ["The parameters are for atoms at rest. Velocities are for the γ ray of 23.87 keV. The splitting has the sign of eQVzz, for the excited level's tabulated quadrupole moment Q of −132 mb (Stone, IAEA, INDC(NDS)-0833, 2021).", "The isomer shift is against CaSnO₃ or SnO₂, from the density at the nucleus by a straight line that is fitted to the measured shifts of 27 sites. How well it ranks similar crystals hasn't been tested.", "Spin–orbit coupling is left out, which can move the gradients at and beside Sn. In our tests it moved some heavy elements' by next to nothing, and Bi's in Bi₂Se₃ by over half.", "The remaining notes are on the crystal's structure and ground state.", "r²SCAN puts grey tin, the reference for Sn, about 0.1 eV per atom too far below white tin, the metal (against the real difference in Mehl et al., arXiv:2010.07168). So a metal's formation energy can be about 0.1 eV too high for each Sn atom, as our fit to measured intermetallics also finds, with a wide scatter. That changes its energy above the hull only where elemental Sn is a competing phase."], "structure": {"cell": {"a": 4.086, "c": 11.596}, "sites": [["Sc", "2a", 0, 0, 0], ["Cu", "4d", 0, 0.5, 0.25], ["Sn", "4e", 0, 0, 0.3825]], "relaxed_in": "r²SCAN", "starting_structure": "a guess, made by putting other elements into a known structure and scaling its cell"}, "values": {"sites": {"Sn": {"isomer_shift_mm_per_s": 1.65, "quadrupole_splitting_mm_per_s": -0.6, "Vzz_1e21_V_per_m2": 7.25, "asymmetry": 0, "Vzz_axis": "along c (towards a neighbouring Sn)"}}}, "ground_state": {"method": "r²SCAN", "program": "dft", "energy_above_hull_meV_per_atom": 201, "magnetic_order": "none"}, "notes_on_the_results": {"notes": ["By Löwdin's projections, Sn's valence shell holds 1.43 s and 3.38 p electrons, of which the p orbital along the axis of Vzz holds 1.00 electrons, and the two across it 1.19 each on average. These counts move charge from anions to cations, so they compare only between sites with like neighbours, and to about 0.03 electron. In our tests an imbalance of under 0.2 electron followed the gradient poorly. In a few test crystals an s electron was worth about +3.6 mm/s of shift, and a p electron −0.4."]}, "run_times": {"this_property": ["r²SCAN single point with electric field gradients, 2 runs (5 atoms): 17 s (1,944 k-points) and 33 s (4,000 k-points) on 4 vCPUs (AMD EPYC).", "r²SCAN single point (5 atoms, 864 k-points): 15 s on 4 vCPUs (AMD EPYC).", "Together these used 4.3 vCPU-minutes."]}}